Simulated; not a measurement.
{"formula": "AgPuF5", "space_group": "C2/c", "property": "relaxed structure and formation energy", "method": {"name": "r²SCAN", "program": "dft", "known_error": "On compounds of Pa to Cm in our tests, with or without rVV10, it missed over 50 measured formation enthalpies by 0.07 to 0.08 eV per atom and 147 volumes by 2.2% on average."}, "notes": ["DFT took every step of the relaxation. No distortion of lower symmetry was looked for, except any that an order of spins or orbitals brings, so the crystal may be unstable against one.", "The values with spin–orbit coupling rest on a further run, with no atom moved and the spins started along c. All the others leave it out. With Pa to Cm we haven't tested the coupling's effect on the formation energy against measurement, and it can differ much between functionals and between programs.", "The hull is built from a list of measured and predicted phases of these elements, in the same method. Most of those were relaxed by a learned potential and then loosely by DFT, which in a few left the potential's cell as it was.", "In our tests the cohesive energies of 22 transition metals missed by 0.4 eV per atom on average, and a compound carries its elements' errors in proportion.", "In our tests the cohesive energies of Th to Cm missed by up to 1 eV per atom.", "The density takes Pu's mass number as 244.", "A label such as F1 counts that element's sites, in the structure's order.", "The formation energy is relative to fcc Ag, distorted δ-Pu (not its usual form, antiferromagnetic in r²SCAN, unlike the real metal) and F₂ molecules.", "Our list of phases has no other structure of this formula, so none was compared.", "A partly filled 5f shell has several states in r²SCAN, and a calculation can end in one that is up to 0.1 eV per atom above the lowest, with another gap and another ranking of the magnetic orders.", "The moments on plutonium are the spins alone, without the orbital moment, which opposes the spin and is usually as large or larger. The real moments on plutonium, and their order, may be quite different, or they may vanish.", "Plutonium has no stable isotope, so this crystal is radioactive.", "r²SCAN can choose the wrong magnetic order, or give one to a crystal that really has none."], "caution": "Some of these results are doubtful; see the notes after them.", "structure": {"cell": {"a": 6.521, "b": 7.267, "c": 8.491, "beta": 93.33}, "sites": [["Ag", "4e", 0, 0.4927, 0.25], ["Pu", "4a", 0, 0, 0], ["F", "4e", 0, 0.8851, 0.25], ["F", "8f", -0.1461, 0.212, 0.3637], ["F", "8f", 0.1917, 0.5889, 1.0415]], "relaxed_in": "r²SCAN", "before_relaxation": {"source": "a calculated one from the Alexandria database", "space_group": "C2/c", "cell": {"a": 7.686, "b": 9.383, "c": 8.672, "beta": 101.53}, "sites": [["Ag", "4e", 0, 0.4081, 0.25], ["Pu", "4a", 0, 0, 0], ["F", "4e", 0, 0.9315, 0.25], ["F", "8f", 0.023, 0.2138, 0.4311], ["F", "8f", 0.217, 0.4828, 0.9371]]}}, "values": {"formation_energy_eV_per_atom": -3.037, "energy_above_hull_meV_per_atom": 97, "cohesive_energy_eV_per_atom": 4.54, "band_gap_eV": 1.15, "gap_is_direct": false, "least_direct_gap_eV": 1.23, "density_g_per_cm3": 7.39, "volume_Å3_per_atom": 14.35, "magnetic_order": "ferromagnetic", "kind_of_order_is_decided_in_this_method": false, "net_moment_μB_per_formula_unit": 4.0, "formation_energy_with_spin_orbit_eV_per_atom": -3.058, "band_gap_with_spin_orbit_eV": 1.21, "dimensions_of_bonding": 3, "is_polar": false, "nearest_neighbours_Å": {"Pu–F": 2.12, "Ag–F": 2.33}, "neighbours": {"Ag": "9 F (4 at 2.33 to 2.47 and 5 at 2.77 to 2.92 Å) [2 more F at 3.35 Å]", "Pu": "6 F (2 at 2.12, 2 at 2.16 and 2 at 2.28 Å) [PuF₆ octahedron, angles 77 to 103°]", "F1": "2 Pu at 2.28 Å (137° apart) and 1 Ag at 2.85 Å", "F2": "1 Pu at 2.12 Å and 1 Ag at 2.47 Å", "F3": "1 Pu at 2.16 Å and 2 Ag at 2.33 and 2.77 Å"}, "shortest_distances_of_other_pairs_Å": {"Ag–Pu": 3.79}, "lowest_mixture_of_other_formulas": [{"formula": "Ag2PuF6", "space_group": "P-62m", "share_of_atoms": 0.643, "formation_energy_eV_per_atom": -2.712, "structure_is_from": "our own calculations"}, {"formula": "PuF4", "space_group": "C2/c", "share_of_atoms": 0.357, "formation_energy_eV_per_atom": -3.897, "structure_is_from": "the Materials Project"}], "energy_above_that_mixture_meV_per_atom": 97}, "notes_on_the_results": {"notes": ["The crystal's relaxation moved far from the starting structure.", "Through its 9 F, Ag shares edges with 2 Ag and 2 Pu, and corners with 4 Ag and 6 Pu. Through its 6 F, Pu shares edges with 2 Ag, and corners with 6 Ag and 2 Pu (Pu–F–Pu 137°).", "Started from a learned potential's guess instead, DFT relaxes the crystal into another form, which isn't clearly lower.", "The magnetic order is undecided, since the lowest states are too close to rank with confidence.", "The gap depends on the order: in r²SCAN and on the same k-points, another state, with opposed spins and no net moment, has a gap that is 0.08 eV wider.", "The band gap is indirect, from the zone-boundary point k = (0, 1, 0) to a point near k = (0.16, 0, 0.23). Both edges of the gap belong to the majority spin. The least direct gap within one spin lies at the zone-boundary point k = (0, 1, 0). r²SCAN puts the filled 5f levels of plutonium too high and the empty ones too low, so the real gap may be much wider than r²SCAN's, as it was by 1.5 to 2 eV in our tests of three dioxides. Here k is in the reciprocal axes of the conventional cell."]}, "run_times": {"relaxation_and_ground_state": ["The learned potential PET-OMat, first guess at the structure, which DFT may not use (14 atoms): 8 s on 4 vCPUs (AMD EPYC).", "r²SCAN single point, 14 runs (14 atoms, spin-polarised): from 33 s (64 k-points, light settings) to 3.6 min (45 k-points) on 4 vCPUs (Intel Xeon), summing to 14 min.", "r²SCAN single point, 27 runs (spin-polarised): from 17 s (14 atoms, 100 k-points, light settings) to 5.0 min (56 atoms, 60 k-points) on 16 vCPUs, summing to 29 min.", "r²SCAN relaxation, with its SCF unconverged (14 atoms, 45 k-points, spin-polarised): 35 s on 16 vCPUs (Intel Xeon).", "r²SCAN relaxation, 11 runs (spin-polarised): from 16 s (14 atoms, 30 k-points, 2 steps) to 13 min (14 atoms, 45 k-points, 19 steps) on 16 vCPUs, summing to 44 min.", "r²SCAN single point with band energies, 2 runs (14 atoms, 240 k-points, spin-polarised): 28 s (bands at 108 k-points) and 47 s (bands at 15 k-points) on 16 vCPUs.", "r²SCAN single point with band energies (14 atoms, 30 k-points, bands at 18 k-points, spin-polarised): 60 s on 4 vCPUs (Intel Xeon).", "r²SCAN+SOC single point with band energies (14 atoms, 30 k-points, bands at 18 k-points): 94 s on 16 vCPUs (Intel Xeon).", "Together these used 21 vCPU-hours."]}}